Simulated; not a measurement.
{"formula": "C11H12Cl4CuN2", "space_group": "C2/c", "property": "relaxed structure and formation energy", "method": {"name": "r²SCAN+rVV10", "program": "dft", "known_error": "On molecular and organic crystals with hydrogen in our tests, none with a Hubbard U, it put 14 formation energies 0.1 eV per atom below their measured enthalpies, and made volumes 5% too small, on average. Its competing phases and elements may have used any of our builds. Put on one zero, their energies agreed within 0.13 meV per atom in nine of ten, but about one magnetic run in fifty ended in another state."}, "notes": ["The hull is built from a list of measured and predicted phases of these elements, in the same method. Most of those were relaxed by a learned potential and then loosely by DFT, which in a few left the potential's cell as it was.", "In our tests the cohesive energies of 22 transition metals missed by 0.4 eV per atom on average, and a compound carries its elements' errors in proportion.", "The formation energy leaves out zero-point energy, which matters with so much hydrogen.", "The cohesive energy is relative to free atoms, and not to free molecules.", "An organic compound can lie far above the hull and still keep, since its bonds change only over high barriers.", "The groups are judged by their atoms' distances, and leave out bonds to metals.", "A label such as H1 counts that element's sites, in the structure's order.", "The formation energy is relative to N₂ molecules, H₂ molecules, fcc Cu, graphite and Cl₂ molecules.", "Our list of phases has no other structure of this formula, so none was compared.", "r²SCAN binds monovalent Cu in halides too weakly against divalent Cu and the metal, by 0.3 to 0.5 eV for each Cu atom in our tests against measurement. So it makes the real CuCl, CuBr and CuI unstable, and halides with less Cu too stable.", "Without a U, the gap in r²SCAN+rVV10 of a compound with moments on an open d shell can be several times too narrow.", "r²SCAN+rVV10 can choose the wrong magnetic order, or give one to a crystal that really has none."], "caution": "Some of these results are doubtful; see the notes after them.", "values": {"formation_energy_eV_per_atom": -0.196, "energy_above_hull_meV_per_atom": 210, "cohesive_energy_eV_per_atom": 4.59, "band_gap_eV": 1.27, "gap_is_direct": false, "least_direct_gap_eV": 1.36, "density_g_per_cm3": 1.83, "volume_Å3_per_atom": 11.41, "magnetic_order": "ferromagnetic", "kind_of_order_is_decided_in_this_method": false, "net_moment_μB_per_formula_unit": 1.0, "covalent_groups_of_non_metals_per_formula_unit": {"C11H12N2": 1}, "dimensions_of_bonding": 0, "is_polar": false, "nearest_neighbours_Å": {"H–C": 1.08, "N–C": 1.35, "Cu–Cl": 2.25}, "neighbours": {"N": "3 C (2 at 1.35 and 1 at 1.47 Å)", "H1, H2, H3, H4, H5 and H6": "1 C at 1.08 to 1.09 Å", "Cu": "4 Cl at 2.25 Å [CuCl₄, with angles of 95, 97, 100 and 138°]", "C1": "2 H at 1.09 Å (111° apart) and 2 N at 1.47 Å (N–C–N 111°)", "C2, C4 and C6": "1 H at 1.08 Å and 2 C at 1.37 to 1.39 Å (C–C–C 119 to 120°)", "C3 and C5": "1 H at 1.08 Å, 1 N at 1.35 Å and 1 C at 1.37 to 1.38 Å (N–C–C 120°)", "Cl1 and Cl2": "1 Cu at 2.25 Å"}, "lowest_mixture_of_other_formulas": [{"formula": "NH4Cl", "space_group": "P-43m", "share_of_atoms": 0.4, "formation_energy_eV_per_atom": -0.706, "structure_is_from": "the Materials Project"}, {"formula": "C", "share_of_atoms": 0.333}, {"formula": "CH4", "space_group": "I-43m", "share_of_atoms": 0.167, "formation_energy_eV_per_atom": -0.258, "structure_is_from": "the Materials Project"}, {"formula": "CuCl2", "space_group": "C2/m", "share_of_atoms": 0.1, "formation_energy_eV_per_atom": -0.804, "structure_is_from": "the Materials Project"}], "energy_above_that_mixture_meV_per_atom": 210}, "structure": {"cell": {"a": 9.6, "b": 9.782, "c": 14.878, "beta": 101.48}, "sites": [["N", "8f", 0.0357, 0.0125, 0.3326], ["H", "8f", 0.0913, 0.1358, 0.7452], ["H", "8f", 0.1186, 0.2306, 0.0458], ["H", "8f", 0.1198, 0.211, 0.5572], ["H", "8f", 0.1686, 0.0931, 0.1895], ["H", "8f", 0.1969, 0.4405, 0.489], ["H", "8f", 0.2406, 0.064, 0.8597], ["Cu", "4e", 0, 0.4953, 0.25], ["C", "4e", 0, 0.9276, 0.25], ["C", "8f", 0.036, 0.1675, 0.0641], ["C", "8f", 0.0656, 0.093, 0.1442], ["C", "8f", 0.0968, 0.1562, 0.4926], ["C", "8f", 0.1673, 0.0023, 0.3856], ["C", "8f", 0.1996, 0.0726, 0.4671], ["Cl", "8f", 0.0702, 0.3571, 0.8662], ["Cl", "8f", 0.1737, 0.3405, 0.2925]], "relaxed_in": "r²SCAN+rVV10", "before_relaxation": {"source": "a measured one from the Crystallography Open Database", "space_group": "C2/c", "cell": {"a": 9.9, "b": 9.946, "c": 15.036, "beta": 102.49}, "sites": [["N", "8f", 0.0374, 0.0151, 0.3337], ["H", "8f", 0.078, 0.121, 0.752], ["H", "8f", 0.1019, 0.2267, 0.0467], ["H", "8f", 0.1234, 0.2094, 0.5483], ["H", "8f", 0.1569, 0.1038, 0.1836], ["H", "8f", 0.2058, 0.4335, 0.4947], ["H", "8f", 0.2368, 0.0548, 0.8679], ["Cu", "4e", 0, 0.5, 0.25], ["C", "4e", 0, 0.941, 0.25], ["C", "8f", 0.0318, 0.167, 0.0643], ["C", "8f", 0.0641, 0.096, 0.1428], ["C", "8f", 0.1002, 0.1581, 0.4908], ["C", "8f", 0.1678, 0.0047, 0.3867], ["C", "8f", 0.1994, 0.0707, 0.4672], ["Cl", "8f", 0.0682, 0.3568, 0.8668], ["Cl", "8f", 0.1734, 0.3496, 0.2872]]}}, "measured": ["Measured at 298 K: a = 9.900 Å, b = 9.946 Å, c = 15.036 Å and β = 102.49° (Al-Ktaifani and Rukiah, Acta Crystallographica C, 2012; COD 2018659). The relaxed volume is 5.3% smaller. In the measured cell, the relaxed fractional coordinates put every atom but H within 0.14 Å of its measured place, and every H within 0.24 Å. A measured place of H is often rough, above all where it was found with X-rays, which hardly see H and put it too near the atom that it is bonded to."], "notes_on_the_results": {"notes": ["DFT reaches this structure both by itself and after a learned potential has taken the relaxation's first steps. No distortion of lower symmetry was looked for, except any that an order of spins or orbitals brings, so the crystal may be unstable against one.", "The lowest orders that were compared lie within 1 meV per magnetic atom of each other, so in this method the crystal would order only below about 10 K, if at all, unless other pairs of spins couple more strongly.", "Its volume ends 5% smaller than in the measured structure from which it began. The calculation leaves out thermal and zero-point expansion.", "The strongest bonds, judged by their lengths, form separate C₁₁H₁₂N₂ and CuCl₄ groups, and the shortest contact between those is H–Cl at 2.44 Å. Between atoms other than H it is C–Cl at 3.28 Å.", "The magnetic order is undecided, since the lowest states are too close to rank with confidence.", "The band gap runs from the top of the valence bands at Γ in the majority spin to the bottom of the conduction bands at the zone-boundary point k = (0.5, 0.5, −0.5) in the other. The least direct gap within one spin lies at the zone-boundary point k = (0.5, 0.5, −0.5). Here k is in the reciprocal axes of the conventional cell."]}, "run_times": {"relaxation_and_ground_state": ["The learned potential PET-MAD, first guess at the structure, which DFT may not use (60 atoms): 18 s on 4 vCPUs (Intel Xeon).", "r²SCAN+rVV10 single point, 16 runs: from 8 s (60 atoms, 9 k-points, light settings) to 67 s (120 atoms, 6 k-points, spin-polarised, light settings) on 16 vCPUs, summing to 6.2 min.", "r²SCAN+rVV10 relaxation, 4 runs (60 atoms, spin-polarised): from 44 s (9 k-points, 7 steps) to 2.8 min (72 k-points, 2 steps) on 16 vCPUs (Intel Xeon), summing to 5.4 min.", "r²SCAN+rVV10 single point with band energies, 2 runs (60 atoms, 72 k-points, spin-polarised): 50 s (bands at 52 k-points) and 2.4 min (bands at 53 k-points) on 16 vCPUs.", "Together these used 4.0 vCPU-hours."]}}